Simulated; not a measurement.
{"formula": "Sc6MgIn", "space_group": "P4/mmm", "property": "orbital make-up of the electronic states", "method": {"name": "r²SCAN, with Löwdin's projections of the states", "program": "our DFT code", "known_error": "In our tests on 61 crystals, our DFT code and VASP agreed within 0.05 eV on a centre and 1 point on a share nine times in ten, but another choice of orbitals often changes a share by 10 to 60% of itself, and typically moves a centre by 0.1 eV, or by 0.3 for an early metal's d and 0.7 for a metal's p."}, "notes": ["Our DFT code projects the states on free atoms' orbitals, made orthogonal by Löwdin's method, and our own script averages over energy, so counts and shares are approximate.", "A shell's centre is the mean energy of the middle 80% of its filled states, over all its element's atoms, and its marks are the means around their 10% and 90% points. Its count includes its share of the bonds, so a formally empty shell has one too.", "Energies are from the Fermi level, and states are counted down to −17 eV. A shell may have gaps between its marks, so its centre is a mean and needn't be a level. Weight in a distant band can pull a mark far out, and the centre too.", "Densities of states are of both spins, and are converged to about 5%, except beside narrow peaks and in dips. Those at the Fermi level are averaged over about 0.1 eV, so beside a steep edge they take in its tail.", "The rest of the states lies in shells that aren't named, such as most elements' outer s, or in no orbital, as between the atoms. Most metals' empty p shells aren't projected on, so their neighbours' counts and shares take in part of that weight.", "The d shell of Sc is wide enough to take in part of the neighbours' states, so its weight in the filled states and at the Fermi level can be too high.", "These states are calculated without spin–orbit coupling, which would split In 5p.", "The remaining notes are on the crystal's structure and ground state.", "r²SCAN can give a metal moments that are too large, or that the real one lacks, and can choose the wrong order."], "caution": "The crystal's structure or ground state is in some doubt; see the notes after the results.", "structure": {"cell": {"a": 4.545, "c": 9.205}, "sites": [["Sc", "1a", 0, 0, 0], ["Sc", "1b", 0, 0, 0.5], ["Sc", "4i", 0, 0.5, 0.2554], ["Mg", "1c", 0.5, 0.5, 0], ["In", "1d", 0.5, 0.5, 0.5]], "relaxed_in": "r²SCAN", "starting_structure": "a calculated one from the Alexandria database"}, "values": {"filled_shells": {"Sc 3d": {"electrons_per_atom": 1.9, "centre_eV": -0.89, "lower_mark_eV": -2.5, "upper_mark_eV": -0.2}, "In 5s": {"electrons_per_atom": 1.3, "centre_eV": -5.8, "lower_mark_eV": -6.7, "upper_mark_eV": -3.2}, "In 5p": {"electrons_per_atom": 3.0, "centre_eV": -1.86, "lower_mark_eV": -3.5, "upper_mark_eV": -0.6}}, "states_at_the_fermi_level_per_eV_per_atom": 0.87, "mean_states_per_eV_per_atom_in_ranges_from_the_fermi_level": {"−1.5 to 0 eV": 1.03, "−0.3 to 0 eV": 1.2, "0 to 0.3 eV": 0.75, "0 to 1.5 eV": 1.17}, "shares_at_the_fermi_level_percent": {"Sc 3d": 85, "In 5p": 2, "the rest": 12}, "states_at_the_fermi_level_per_eV_per_atom_of_its_element": {"Sc 3d": 0.99, "In 5s": 0.01, "In 5p": 0.15}}, "ground_state": {"method": "r²SCAN", "program": "our DFT code", "energy_above_hull_meV_per_atom": 40, "magnetic_order": "ferromagnetic", "kind_of_order_is_decided_in_this_method": false}, "notes_on_the_results": {"notes": ["Within 1.5 eV of the Fermi level the density of states, per eV and atom and averaged over about 0.1 eV, is highest (1.86) at +0.95 eV. Within 1.5 eV of the Fermi level it is lowest (0.62) at −1.30 eV.", "The remaining notes are on the crystal's structure and ground state.", "The magnetic order is undecided, since the lowest states are too close to rank with confidence."]}, "run_times": {"this_property": ["Our DFT code, r²SCAN single point with density of states (8 atoms, 256 k-points, 1,575-point k-mesh for the density of states, spin-polarised): 33 s on 16 vCPUs (AMD EPYC)."]}}